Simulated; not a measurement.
{"formula": "CrFe14Al", "space_group": "P4/mmm", "property": "electric field gradients and quadrupole couplings", "method": {"name": "r²SCAN", "program": "dft", "known_error": "In our tests on 74 crystals, none a known magnet or with a U, 83 quadrupole couplings lay typically 10% from the measured ones, but small ones can be far off, and in four salts with nearly degenerate d orbitals Fe's Mössbauer splittings were mostly 1.6 to 3 times too large."}, "notes": ["The gradients are for atoms at rest. Vzz is the tensor's principal value of largest size. A coupling is the size of eQVzz/h, for the isotope's tabulated quadrupole moment Q (Stone, IAEA, INDC(NDS)-0833, 2021). A site's number counts its element's sites in the structure's order.", "The gradients are those of the magnetic state, whose order, uneven filling of the orbitals or slight distortion can give a site a gradient or an asymmetry that the structure's symmetry forbids. Where it makes a site's atoms differ, the largest is given. An NQR line leaves out the hyperfine field of that order, which would split it.", "The remaining notes are on the crystal's structure and ground state.", "r²SCAN puts the magnetic metals Cr, Fe and Co too low in energy beside many of their compounds, so one that has been made can seem unstable, most of all where that element is among its competing phases.", "r²SCAN can give a metal moments that are too large, or that the real one lacks, and can choose the wrong order."], "caution": "Some of these results are doubtful; see the notes after them.", "structure": {"cell": {"a": 5.745, "c": 5.755}, "sites": [["Cr", "1a", 0, 0, 0], ["Fe", "1b", 0, 0, 0.5], ["Fe", "1d", 0.5, 0.5, 0.5], ["Fe", "2e", 0, 0.5, 0.5], ["Fe", "2f", 0, 0.5, 0], ["Fe", "8r", 0.2486, 0.2486, 0.2549], ["Al", "1c", 0.5, 0.5, 0]], "relaxed_in": "r²SCAN", "starting_structure": "a calculated one from the Alexandria database"}, "values": {"sites": {"Cr": {"Vzz_1e21_V_per_m2": 0.69, "asymmetry": 0.0, "isotope": "53Cr", "quadrupole_coupling_size_MHz": 2.51, "highest_NQR_line_MHz": 1.25}, "Fe1": {"Vzz_1e21_V_per_m2": 3.18, "asymmetry": 0.0}, "Fe2": {"Vzz_1e21_V_per_m2": 2.05, "asymmetry": 0.0}, "Fe3": {"Vzz_1e21_V_per_m2": -0.47, "asymmetry": 0.81}, "Fe4": {"Vzz_1e21_V_per_m2": -2.24, "asymmetry": 0.42}, "Fe5": {"Vzz_1e21_V_per_m2": -2.68, "asymmetry": 0.98}, "Al": {"Vzz_1e21_V_per_m2": 0.2, "asymmetry": 0.0, "Vzz_axis": "along c", "isotope": "27Al", "quadrupole_coupling_size_MHz": 0.718, "highest_NQR_line_MHz": 0.215}}}, "ground_state": {"method": "r²SCAN", "program": "dft", "energy_above_hull_meV_per_atom": 20, "magnetic_order": "ferrimagnetic"}, "notes_on_the_results": {"notes": ["By Löwdin's projections, Al's p orbital along the axis of Vzz holds 0.99 electrons, and the two across it 1.01 each on average. These counts move charge from anions to cations, so they compare only between sites with like neighbours, and to about 0.03 electron. In our tests an imbalance of under 0.2 electron followed the gradient poorly.", "At Cr, Fe1, Fe2, Fe3, Fe4 and Fe5, a coarser mesh of k-points may change the gradient by up to a quarter, or by 0.04 × 10²¹ V/m² where it is small.", "Where the asymmetry is near 1, Vzz's sign and axis say little."]}, "run_times": {"this_property": ["r²SCAN single point with electric field gradients, 2 runs (16 atoms, spin-polarised): 59 s (432 k-points) and 70 s (972 k-points) on 16 vCPUs.", "r²SCAN single point (16 atoms, 1,024 k-points, spin-polarised): 2.2 min on 16 vCPUs (Intel Xeon).", "Together these used 69 vCPU-minutes."]}}